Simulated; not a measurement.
{"formula": "Na3AlH6", "space_group": "P2_1/c", "property": "electric field gradients and quadrupole couplings", "method": {"name": "r²SCAN", "program": "dft", "known_error": "In our tests on 74 crystals, 83 quadrupole couplings of various elements lay typically 10% from the measured ones, and within 25% four times in five, though small ones can be far off."}, "notes": ["The gradients are for atoms at rest. Vzz is the tensor's principal value of largest size. A coupling is the size of eQVzz/h, for the isotope's tabulated quadrupole moment Q (Stone, IAEA, INDC(NDS)-0833, 2021). A site's number counts its element's sites in the structure's order.", "Our tests had no ²H.", "The remaining notes are on the crystal's structure and ground state.", "The gap in r²SCAN is typically 20 to 30% too narrow, by our tests."], "caution": "Some of these results are doubtful; see the notes after them.", "values": {"sites": {"Na1": {"Vzz_1e21_V_per_m2": -0.2, "asymmetry": 0.9, "isotope": "23Na", "quadrupole_coupling_size_MHz": 0.502, "highest_NQR_line_MHz": 0.283}, "Na2": {"Vzz_1e21_V_per_m2": -0.47, "asymmetry": 0.1, "isotope": "23Na", "quadrupole_coupling_size_MHz": 1.18, "highest_NQR_line_MHz": 0.59}, "Al": {"Vzz_1e21_V_per_m2": -0.28, "asymmetry": 0.97, "Vzz_axis": "at 19° to the line to its nearest atom, an H", "isotope": "27Al", "quadrupole_coupling_size_MHz": 0.977, "highest_NQR_line_MHz": 0.26}, "H1": {"Vzz_1e21_V_per_m2": 0.6, "asymmetry": 0.2, "isotope": "2H", "quadrupole_coupling_size_MHz": 0.042, "highest_NQR_line_MHz": 0.033}, "H2": {"Vzz_1e21_V_per_m2": 0.64, "asymmetry": 0.16, "isotope": "2H", "quadrupole_coupling_size_MHz": 0.044, "highest_NQR_line_MHz": 0.035}, "H3": {"Vzz_1e21_V_per_m2": 0.62, "asymmetry": 0.13, "isotope": "2H", "quadrupole_coupling_size_MHz": 0.043, "highest_NQR_line_MHz": 0.033}}}, "structure": {"cell": {"a": 5.312, "b": 5.503, "c": 9.297, "beta": 124.8}, "sites": [["Na", "2a", 0, 0, 0], ["Na", "4e", 0.2581, 0.0482, 0.7474], ["Al", "2d", 0.5, 0, 0.5], ["H", "4e", 0.1841, 0.045, 0.283], ["H", "4e", 0.2732, 0.6699, 0.0443], ["H", "4e", 0.3994, 0.2327, 0.0612]], "relaxed_in": "r²SCAN", "starting_structure": "a measured one, of the deuterated compound, from the Crystallography Open Database"}, "ground_state": {"method": "r²SCAN", "program": "dft", "energy_above_hull_meV_per_atom": 0, "magnetic_order": "none"}, "notes_on_the_results": {"notes": ["By Löwdin's projections, Al's p orbital along the axis of Vzz holds 0.74 electrons, and the two across it 0.73 each on average. These counts move charge from anions to cations, so they compare only between sites with like neighbours, and to about 0.03 electron. In our tests an imbalance of under 0.2 electron followed the gradient poorly.", "Where the asymmetry is near 1, Vzz's sign and axis say little."]}, "run_times": {"this_property": ["r²SCAN single point with electric field gradients (20 atoms, 200 k-points): 4 s on 16 vCPUs (AMD EPYC).", "r²SCAN single point (20 atoms, 200 k-points): 6 s on 16 vCPUs (AMD EPYC).", "Together these used 2.7 vCPU-minutes."]}}